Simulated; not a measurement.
{"formula": "Mn3WO6", "space_group": "R-3", "property": "thermal expansion", "method": {"name": "the quasi-harmonic approximation to first order (Grüneisen's relation), by finite displacements in r²SCAN+U", "program": "The DFT code for the forces and stresses, with our own scripts for the phonons and their sums", "known_error": "In our test of r²SCAN on 31 insulators without moments, mostly simple and all bonded in three dimensions, the mean coefficient near 300 K was typically 9% from the measured one, and nine in ten were within 20%, while the seven whose axes were compared, all uniaxial, were typically 1 × 10⁻⁶/K off along an axis and 4 at worst, which a crystal that expands more may exceed."}, "notes": ["The phonons are frozen waves at one special wavevector, in a supercell of 40 atoms, with the crystal pulled and pushed by up to 0.8%.", "The modes and the stiffness are kept as at 0 K, so above 300 K a real crystal's coefficient usually rises further than these do.", "The full quasi-harmonic approximation, which lets the crystal soften as it swells, tends to overshoot in insulators. Here the full approximation takes each frequency as a straight line in the strain. In our test on seven cubic crystals, a fifth to a third of its rise over the first-order value came from that simplification.", "In our test, a finer set of wavevectors typically moved the Grüneisen parameter of a group of modes by under 0.1, but by up to 0.4, and its mean frequency by up to 6%.", "The listed modes are at the volume of 0 K, and their Grüneisen parameters are for pressure from all sides. A single mode's is less sure than a group's, above all at a low frequency.", "Left out are defects, melting and other changes of phase, and any anharmonicity beyond the modes' shift with strain.", "The spins are held in their order of 0 K at every temperature, so the change of volume as that order is lost, as in Invar, is left out too, as is their heat capacity.", "Heat's excitation of an ion's low-lying d or f levels isn't calculated, so where such levels are unequally filled the axes can be far off.", "A mean coefficient is over the directions, and at one temperature unless a range is named. The bulk moduli are Reuss's bound. Those at 0 and 300 K are the static lattice's at those temperatures' volumes, so they have only the softening that comes from swelling. The modes are grouped by frequency, and their Grüneisen parameters are weighted by heat capacity. Those, the thermal pressures and any compliances are at the volume of 0 K with zero-point motion, and the mean coefficient is the thermal pressure over three times the modulus there.", "Wavevectors q are in the reciprocal axes of the conventional cell.", "The values leave out spin–orbit coupling.", "The remaining notes are on the crystal's structure and ground state.", "In our tests on oxides of divalent Mn or Ni, the gap in r²SCAN with a U was mostly too narrow, by up to 1.8 eV.", "r²SCAN+U can choose the wrong magnetic order, or give one to a crystal that really has none."], "caution": "Some of these results are doubtful; see the notes after them.", "values": {"mean_linear_expansion_at_300_K_1e-6_per_K": 11.5, "expansion_by_axis_at_300_K_1e-6_per_K": {"a": 9.0, "b": 9.0, "c": 16.5}, "thermal_pressure_by_axis_at_300_K_MPa_per_K": {"a": 4.6, "b": 4.6, "c": 4.6}, "compliances_at_0_K_per_TPa": {"S11 + S12": 4.91, "S13": -2.92, "S33": 9.42}, "mean_linear_expansion_by_temperature_1e-6_per_K": {"100 K": 6.5, "200 K": 10.1, "300 K": 11.5, "400 K": 12.2, "500 K": 12.6, "700 K": 13.0, "1000 K": 13.2, "1300 K": null}, "mean_linear_expansion_from_300_to_1000_K_1e-6_per_K": 12.7, "fully_quasi_harmonic_expansion_at_300_K_1e-6_per_K": 12.3, "mean_gruneisen_parameter_at_300_K": 1.65, "mean_frequency_by_third_of_the_modes_cm-1": {"lowest": 132, "middle": 265, "highest": 559}, "gruneisen_parameter_by_third_of_the_modes": {"lowest": 2.1, "middle": 1.6, "highest": 0.9}, "part_of_mean_expansion_by_third_of_the_modes_1e-6_per_K": {"lowest": 6.0, "middle": 4.0, "highest": 1.5}, "thermal_pressure_at_300_K_MPa_per_K": 4.6, "zero_point_swelling_percent_of_volume": 0.73, "volume_at_300_K_Å3_per_atom": 12.12, "density_at_300_K_g_per_cm3": 6.09, "static_bulk_modulus_GPa": 136, "bulk_modulus_at_0_K_GPa": 132, "bulk_modulus_at_300_K_GPa": 128, "heat_capacity_at_constant_pressure_at_300_K_J_per_K_mol_atoms": 20.4, "specific_heat_at_300_K_J_per_g_K": 0.458, "calculated_wavevectors": [{"at": "q = (1/2, 0, 1/2)", "modes_as_cm-1_and_gruneisen_parameter": [[53, 4.8], [61, 1.2], [61, 1.2], [65, 0.7], [108, 1.7], [113, 2.9], [124, 3.7], [126, 3.4], [127, 0.8], [134, 1.9], [145, 2.4], [146, 2.2], [149, 2.3], [152, 2.1], [156, 2.0], [173, 2.62], [174, 1.19], [177, 2.82], [192, 2.09], [198, 0.93], [206, 2.18], [210, 2.21], [210, 1.51], [211, 2.37], [217, 2.43], [234, 2.51], [236, 1.86], [241, 1.87], [256, 2.32], [259, 1.35], [261, 0.84], [264, 1.78], [269, 1.0], [287, 1.35], [294, 1.07], [296, 1.42], [331, 0.77], [334, 0.73], [348, 1.21], [348, 0.53], [393, 0.58], [398, 1.07], [419, 0.78], [429, 0.55], [430, 0.56], [446, 0.54], [446, 1.05], [450, 0.99], [528, 1.37], [552, 1.37], [582, 1.28], [583, 1.19], [601, 1.16], [611, 1.17], [650, 1.12], [653, 0.77], [701, 0.64], [702, 0.79], [797, 0.62], [802, 0.46]]}]}, "measured": ["Measured: volume 11.96 Å³/atom (diffraction)."], "structure": {"cell": {"a": 8.89, "c": 10.475}, "sites": [["Mn", "18f", 0.039, 0.2684, 0.2103], ["W", "3a", 0, 0, 0], ["W", "3b", 0, 0, 0.5], ["O", "18f", 0.0194, 0.1817, 0.8893], ["O", "18f", 0.0257, 0.1929, 0.3996]], "relaxed_in": "r²SCAN+U (U = 1.7 eV on Mn and 3 eV on W)", "starting_structure": "a measured one from the Crystallography Open Database"}, "ground_state": {"method": "r²SCAN+U", "program": "dft", "energy_above_hull_meV_per_atom": 14, "magnetic_order": "ferrimagnetic", "kind_of_order_is_decided_in_this_method": false}, "notes_on_the_results": {"notes": ["The wavevectors were chosen by the learned potential PET-OMat, which gives 12.2 × 10⁻⁶/K for the mean coefficient at 300 K, on a structure that the potential relaxed and DFT didn't. In our tests such a set typically missed a denser one's mean coefficient by 1%, and one time in ten by 4%, and an axis by three times as much.", "By 1300 K its length along an axis has changed by over 1.7%, beyond which this first-order theory isn't trusted. At face value, and if the crystal stays solid, its mean coefficient is 13.2 × 10⁻⁶/K at 1300 K, which isn't counted as a result.", "No mode at these wavevectors has a negative Grüneisen parameter.", "In DFT the crystal has no imaginary mode at the wavevectors that were calculated for these numbers, near the volume that zero-point motion gives it. It is stable throughout the zone in the learned potential PET-OMat, on a structure that the potential relaxed and DFT didn't.", "A separate calculation of its harmonic spectrum, by frozen waves, found no imaginary mode at its own wavevectors.", "The remaining notes are on the crystal's structure and ground state.", "The magnetic order is undecided, since the lowest states are too close to rank with confidence.", "The gap depends on the order: in r²SCAN+U and on the same k-points, another state, with opposed spins and no net moment, has a gap that is 0.32 eV wider."]}, "run_times": {"this_property": ["The learned potential PET-OMat, relaxation, and quasi-harmonic phonons in supercells (20-atom unit cell): 2.5 min on 4 vCPUs (Intel Xeon).", "r²SCAN+U single point, 192 runs (spin-polarised): from 15 s (20 atoms, 96 k-points) to 2.8 min (40 atoms, 50 k-points) on 16 vCPUs, summing to 3.3 h.", "Together these used 53 vCPU-hours."]}}